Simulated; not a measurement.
{"formula": "NaTl2MnBr6", "space_group": "P-1", "property": "refractive index and optical absorption", "method": {"name": "r²SCAN+U+rVV10 by independent particles, moved to HSE06's gap, without excitons, local fields, phonons or spin–orbit coupling", "program": "dft", "known_error": "We have no test on magnets, and in our tests on 54 other crystals with direct gaps over 1.2 eV, it missed the refractive index measured below the gap by 3% on average."}, "notes": ["HSE06 can hold up moments and open a false gap in a compound that is really a metal, as many with one d electron or a mixed valence are.", "The onsets share the error of HSE06's gap. In our tests on 44 magnetic insulators of 3d metals, HSE06 missed the measured gap, mostly an edge of absorption, by 0.7 eV on average, and was usually too wide.", "Coordinates of k are in the reciprocal axes of the conventional cell.", "The remaining notes are on the crystal's structure and ground state.", "In our tests on five chlorides and bromides, the gap in r²SCAN with a U was up to 1.5 eV too narrow.", "r²SCAN+U+rVV10 can choose the wrong magnetic order, or give one to a crystal that really has none."], "caution": "Some of these results are doubtful; see the notes after them.", "structure": {"cell": {"a": 7.089, "b": 7.498, "c": 7.554, "alpha": 59.94, "beta": 63.05, "gamma": 63.8}, "sites": [["Na", "1a", 0, 0, 0], ["Tl", "2i", 0.2502, 0.2253, 0.2734], ["Mn", "1h", 0.5, 0.5, 0.5], ["Br", "2i", 0.1857, 0.3464, 0.6809], ["Br", "2i", 0.2596, 0.7897, 0.7026], ["Br", "2i", 0.3486, 0.761, 0.193]], "relaxed_in": "r²SCAN+U+rVV10 (U = 1.7 eV on Mn)", "starting_structure": "a calculated one from the Alexandria database"}, "values": {"refractive_index_at_long_wavelengths": 2.36, "electronic_permittivity": 5.55, "refractive_index_at_589_nm": 1.9, "refractive_index_at_589_nm_by_polarisation": {"at 41° from a": 1.74, "at 8° from c": 1.91, "at 55° from b": 2.05}, "birefringence_at_long_wavelengths": 0.313, "birefringence_at_589_nm": 0.307, "abbe_number": null, "onset_of_direct_absorption_at_1_per_μm_eV": 1.07, "onset_above_band_gap_eV": 0.07, "onset_of_direct_absorption_at_10_per_μm_eV": 1.26, "direct_absorption_at_589_nm_per_μm": 10, "efficiency_of_an_ideal_solar_cell_0.5_μm_thick_by_direct_absorption_percent": 29.0}, "ground_state": {"method": "r²SCAN+U+rVV10", "program": "dft", "energy_above_hull_meV_per_atom": 76, "magnetic_order": "ferromagnetic"}, "notes_on_the_results": {"notes": ["Every transition is moved up by 0.65 eV, which makes the least direct gap 1.06 eV, as in HSE06. The band gap in HSE06 is 1.00 eV, and without phonons nothing is absorbed between the two.", "The transition across r²SCAN+U+rVV10's least direct gap, at a point near k = (0.5, 0.29, 0.52), is weak: its Kane energy 2|p|²/m is 0.02 eV, as a mean over polarisations. No transition at that point up to 3.0 eV higher has a mean Kane energy of 1 eV.", "The polarisations' onsets lie close together: their spread, from where one reaches 1 per μm to where all do, is 0.03 eV.", "Up to 8 eV, the mean ε₂, smoothed by 0.1 eV, has peaks of 3.5 at 1.3 eV, 3.1 at 1.8 eV, 1.9 at 3.9 eV and 6.5 at 6.5 eV.", "Light of 589 nm lies above the direct gap, so the index there is the real part of a complex one, which we haven't tested and which can change fast with the wavelength. The mean index doesn't rise from 656 nm to 486, where it is 1.88 and 1.86, so it has no Abbe number.", "Sunlight (AM1.5G) offers 48.3 mA/cm² above the band gap of 1.00 eV, of which a film 500 nm thick on a mirror, with no reflection at its front, absorbs 44.6 by direct transitions. With only the radiative loss of a perfect absorber with that gap, a film's efficiency would be 29.0%. That is as uncertain as the absorption near the edge.", "The shift exceeds the gap that it corrects, so the strength of the absorption near the edge is uncertain. Where that absorption is strong, the index is uncertain too, even at long wavelengths. In a magnet one shift for all transitions is crude, and those within an ion's own shell, which colour many such crystals, are missing. If p, d or f levels of Tl form a band edge, spin–orbit coupling mixes them, which can brighten a weak or forbidden transition, though not one that parity forbids."]}, "run_times": {"this_property": ["HSE06 single point with band energies, 2 runs (10 atoms, 3×3×3 k-mesh, bands at 13 k-points, spin-polarised): 37 to 52 s each on 16 vCPUs (Intel Xeon).", "PBEsol+U single point, 2 runs (10 atoms, 12 k-points, spin-polarised): 10 s each on 4 vCPUs (Intel Xeon).", "PBEsol+U search for the lowest filling of the orbitals (10 atoms, 12 k-points, spin-polarised, light settings): 11 s on 4 vCPUs (Intel Xeon).", "r²SCAN+U+rVV10 single point with independent-particle optics (10 atoms, 144 k-points, 72-point k-mesh for the optics, 106 bands, k·p interpolation between the k-points, spin-polarised): 59 s on 16 vCPUs (Intel Xeon).", "r²SCAN+U+rVV10 single point with independent-particle optics (10 atoms, 144 k-points, 1 k-point for the optics, 19 empty bands, spin-polarised): 73 s on 16 vCPUs (Intel Xeon).", "Together these used 61 vCPU-minutes."]}}